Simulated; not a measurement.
{"series": "MoCl4*, on the clean faces of conductors", "what_changes": "the face", "about": "These values are gathered from the members' own records, and the series may have further members that aren't given here. A pair of members is compared in the methods that have both. The methods disagree on it if two put it in opposite orders, each by more than any stated margin, and it's otherwise too close to tell if one is within that margin. Signs are counted likewise. A percentage is null where the mean size is within the margin. Agreement between methods doesn't show that they're right.", "quantities": [{"quantity": "the energy of MoCl4(g) → MoCl4*, in eV", "methods_and_checks": ["Plane-wave PAW DFT. rev-vdW-DF2 made the structures and vibrations, from starts that learned potentials proposed, and r²SCAN+rVV10, optB88-vdW and RPBE are single points on those structures. optB88-vdW is close kin to rev-vdW-DF2, so their agreement shows little, and RPBE has no dispersion, so it binds large fragments too weakly. A star marks what is adsorbed. Each fragment is alone in its cell on a clean face, where a film that grows is crowded and rough. Energies are electronic, with no zero-point energy unless they say so. Against 9 binding energies of H, O and small molecules on Ru, Rh and Ir, derived from measurements, the mean absolute error was 0.33 eV (29% of the mean size) in rev-vdW-DF2, 0.49 (43%) in r²SCAN+rVV10, 0.33 (29%) in optB88-vdW and 0.29 (25%) in RPBE. In rev-vdW-DF2, all of them were too strong. RPBE's error is mostly that of NH₃ and two alkanes, which it binds too weakly or not at all. In rev-vdW-DF2, 7 differences between them of over 0.2 eV (0.61 on average) were 25% off, and 100% had the right sign. So rev-vdW-DF2 missed our pass mark (0.2 eV and 25%, with differences under 50% off and 85% right in sign). Trends between faces are barely tested. No measured case had a halogen, a precursor or a large ligand, or was on Mo or a compound. In all 26 whole reactions that were checked against tabulated enthalpies (of metal halides, carbonyls and RuO₄), all four methods put the way from the gaseous precursor to the film too far uphill, by a mean 1.6 to 1.9 eV a molecule (47% to 57% of the mean size). Their spread doesn't show this error, and how it's shared among the steps is unknown."], "members": [{"member": "Mo(110)", "note": "In DFT 4 of its 5 starts didn't stay whole, and the lowest of those became MoCl2* + 2 Cl*, so this minimum may be a high and short-lived one, whose energy is no guide to how strongly the face binds it.", "rev-vdW-DF2": -5.74, "r²SCAN+rVV10": -5.91, "optB88-vdW": -5.64, "RPBE": -3.59}, {"member": "Mo(111)", "note": "In DFT 1 of its 2 starts didn't stay whole, and the lowest of those became MoCl2* + 2 Cl*, so this minimum may be a high and short-lived one, whose energy is no guide to how strongly the face binds it.", "rev-vdW-DF2": -5.66, "r²SCAN+rVV10": -5.83, "optB88-vdW": -5.66, "RPBE": -3.8}, {"member": "Mo(321)", "note": "In DFT 1 of its 5 starts didn't stay whole, and the lowest of those became MoCl2* + 2 Cl*, so this minimum may be a high and short-lived one, whose energy is no guide to how strongly the face binds it.", "rev-vdW-DF2": -5.97, "r²SCAN+rVV10": -6.21, "optB88-vdW": -5.9, "RPBE": -3.86}, {"member": "Mo₃Si(110)", "rev-vdW-DF2": -3.28, "r²SCAN+rVV10": -2.98, "optB88-vdW": -3.21, "RPBE": -1.45}, {"member": "Mo₅Si₃(110)", "note": "It is 0.79 eV higher in rev-vdW-DF2 in the lowest pose found with no bond past the usual limit. In DFT 2 of its 5 starts didn't stay whole, and the lowest of those became MoCl3* + Cl*, so this minimum may be a high and short-lived one, whose energy is no guide to how strongly the face binds it.", "rev-vdW-DF2": -3.63, "r²SCAN+rVV10": -3.53, "optB88-vdW": -3.48, "RPBE": -1.77}, {"member": "hexagonal MoSi₂(10-11)", "note": "It moves an atom of the slab by 0.96 Å, so it doesn't simply lie on the face as that was cut. In DFT 1 of its 5 starts didn't stay whole, and the lowest of those became MoCl3* + Cl*, so this minimum may be a high and short-lived one, whose energy is no guide to how strongly the face binds it.", "rev-vdW-DF2": -2.53, "r²SCAN+rVV10": -2.47, "optB88-vdW": -2.44, "RPBE": -0.78}, {"member": "tetragonal MoSi₂(110)", "rev-vdW-DF2": -5.08, "r²SCAN+rVV10": -5.08, "optB88-vdW": -4.99, "RPBE": -3.08}, {"member": "tetragonal MoSi₂(112)", "rev-vdW-DF2": -2.7, "r²SCAN+rVV10": -2.71, "optB88-vdW": -2.69, "RPBE": -1.16}, {"member": "β-Mo₂N(001)", "note": "It has a moment in r²SCAN+rVV10 that differs from rev-vdW-DF2's by over 2 μB, so that energy may include the slab's own magnetism.", "rev-vdW-DF2": -5.88, "r²SCAN+rVV10": -6.46, "optB88-vdW": -6.0, "RPBE": -3.81}], "agreement": {"margin": 0.05, "all methods but RPBE": {"on_each_member's_sign": {"agree": 9, "disagree": 0}, "on_each_pair's_order": {"agree": 34, "disagree": 1, "too_close_to_tell": 1}}, "all methods": {"on_each_member's_sign": {"agree": 9, "disagree": 0}, "on_each_pair's_order": {"agree": 33, "disagree": 2, "too_close_to_tell": 1}}, "r²SCAN+rVV10 against rev-vdW-DF2": {"on_each_member's_sign": {"agree": 9, "disagree": 0}, "on_each_pair's_order": {"agree": 35, "disagree": 1}, "mean_difference": -0.0789, "mean_absolute_difference_as_percent_of_the_mean_size": 4.0, "mean_absolute_difference_in_changes_between_members_as_percent_of_their_mean_size": 17.1}, "optB88-vdW against rev-vdW-DF2": {"on_each_member's_sign": {"agree": 9, "disagree": 0}, "on_each_pair's_order": {"agree": 34, "disagree": 1, "too_close_to_tell": 1}, "mean_difference": 0.0511, "mean_absolute_difference_as_percent_of_the_mean_size": 1.7, "mean_absolute_difference_in_changes_between_members_as_percent_of_their_mean_size": 5.2}, "RPBE against rev-vdW-DF2": {"on_each_member's_sign": {"agree": 9, "disagree": 0}, "on_each_pair's_order": {"agree": 33, "disagree": 1, "too_close_to_tell": 2}, "mean_difference": 1.91, "mean_absolute_difference_as_percent_of_the_mean_size": 42.4, "mean_absolute_difference_in_changes_between_members_as_percent_of_their_mean_size": 13.7}}}]}